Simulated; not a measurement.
{"formula": "RbTi4O8", "space_group": "Cm", "property": "effective masses", "method": {"name": "r²SCAN+U without spin–orbit coupling or phonons, as the bare bands' conductivity masses, averaged over each edge's carriers at 300 K", "program": "The DFT code and BoltzTraP2 26.3.1"}, "notes": ["A carrier's mass is the harmonic mean over directions.", "The distance to the next band is the least at one k-point, among the states within 0.1 eV of the edge.", "The masses are averaged over magnetic domains.", "The moments are held in their order, which a real crystal may have lost at 300 K. Another order, even of nearly the same energy, can halve or double a heavy mass.", "Values are capped at 50 mₑ. A heavier mass is only rough, and the interpolation's noise can make it far too light.", "These masses can depend strongly on the U, and with the same U two codes differed by a quarter in one of our tests. Real carriers in such a crystal may hop as small polarons, which are left out.", "The remaining notes are on the crystal's structure and ground state.", "r²SCAN+U can choose the wrong magnetic order, or give one to a crystal that really has none.", "A U can give moments to a compound with one d electron that really has none, as it does the metal SrVO₃, and VO₂, whose ions really pair.", "With a U, an order of the d orbitals can distort a crystal far more than it really does."], "caution": "Some of these results are doubtful; see the notes after them.", "structure": {"cell": {"a": 14.293, "b": 3.024, "c": 10.153, "beta": 134.36}, "sites": [["Rb", "2a", 0, 0, 0], ["Ti", "2a", 0.147, 0, 0.4854], ["Ti", "2a", 0.3349, 0, 0.1805], ["Ti", "2a", 0.6631, 0, 0.8211], ["Ti", "2a", 0.8467, 0, 0.5109], ["O", "2a", 0.0371, 0, 0.7014], ["O", "2a", 0.2903, 0, 0.942], ["O", "2a", 0.3341, 0, 0.3751], ["O", "2a", 0.3437, 0, 0.6359], ["O", "2a", 0.6587, 0, 0.3642], ["O", "2a", 0.665, 0, 0.6238], ["O", "2a", 0.6953, 0, 0.0343], ["O", "2a", 0.9663, 0, 0.2937]], "relaxed_in": "r²SCAN+U (U = 1.4 eV on Ti)", "starting_structure": "a calculated one from the Alexandria database"}, "values": {"electron_mass_mₑ": 4.0, "electron_masses_by_direction_mₑ": {"along b": 1.4, "along a": 31, "normal to the ab plane": "over 50"}, "electron_density_of_states_mass_mₑ": 8.4, "effective_density_of_conduction_states_at_300_K_per_cm3": 6.2e+20, "distance_to_the_next_conduction_band_of_its_spin_eV": 0.05, "hole_mass_mₑ": 9.3, "hole_masses_by_direction_mₑ": {"along b": 5.6, "at 2° from the normal to the ab plane": 8.4, "at 2° from a": 41}, "hole_density_of_states_mass_mₑ": 8.0, "effective_density_of_valence_states_at_300_K_per_cm3": 5.7e+20, "distance_to_the_next_valence_band_of_its_spin_eV": 2.84}, "ground_state": {"method": "r²SCAN+U", "program": "dft", "energy_above_hull_meV_per_atom": 2, "magnetic_order": "antiferromagnetic", "kind_of_order_is_decided_in_this_method": false}, "notes_on_the_results": {"notes": ["Electrons: 1.41 mₑ along b, 31.4 along a and 190 normal to the ab plane, with a harmonic mean of 4.02. Their density-of-states mass, with all bands and valleys, is 8.44 mₑ. At the edge's own wavevector, the next band of its spin lies 0.14 eV higher. Among the states within 0.1 eV of the edge, that vertical distance falls to about 0.05 eV.", "The gap of these bands, 0.41 eV, is well under HSE06's, 1.04, but HSE06 can overstate the gaps of such compounds, so either may be the nearer.", "The real crystal may be a metal, without these band edges.", "The magnetic cell is twice as large as the crystal's primitive cell. That folds the bands, so the next band can be the same one, brought from another wavevector.", "The remaining notes are on the crystal's structure and ground state.", "The crystal's relaxation began in space group I4/m with 13 atoms in the primitive cell, and didn't keep that symmetry.", "Against the structure on which the magnetic orders were first compared, the lowest one's relaxation shifts atoms by up to 0.08 Å."], "on_the_method": {"known_error": "We have no test on magnets or on bands as narrow as its electrons' and holes', whose masses depend strongly on the functional and the U, and whose real carriers often hop as small polarons."}}, "run_times": {"this_property": ["r²SCAN+U single point with band energies, 6 runs (26 atoms, 324 k-points, spin-polarised): from 3.0 min (bands at 88 k-points) to 7.8 min (bands at 320 k-points) on 16 vCPUs (Intel Xeon), summing to 29 min.", "BoltzTraP2, band interpolation and Boltzmann transport (26 atoms, 14 bands, 480 irreducible k-points): 13 s on 4 vCPUs (AMD EPYC).", "Together these used 7.9 vCPU-hours."]}}